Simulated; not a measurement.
{"formula": "CuCrSe2", "space_group": "R3m", "property": "shifts of the vibrations at Γ with pressure", "method": {"name": "harmonic modes at Γ, from force constants by displacements in r²SCAN, in cells with 1% less and more volume, with the shape and atoms relaxed, in the same magnetic order", "program": "The DFT code, with our own scripts for the modes and their slopes", "known_error": "We haven't tested a magnet's slopes against measurement, but in 14 insulators without moments, half of 62 measured slopes, all under 10 cm⁻¹ per GPa, were met within 0.4."}, "notes": ["A Grüneisen parameter is −d ln ν/d ln V, and a slope is that times the frequency over the bulk modulus, both at zero pressure and 0 K.", "In our tests, two codes' Grüneisen parameters differed by up to 0.15 for lines above 170 cm⁻¹, and mostly by up to 0.4 for those from 90 to 150, and none under 90 was compared. For a line near 90 cm⁻¹ that pressure softens fast, they were −5.9 and −4.4.", "Polar modes are taken at their transverse frequencies.", "The remaining notes are on the crystal's structure and ground state.", "r²SCAN can choose the wrong magnetic order, or give one to a crystal that really has none."], "caution": "The crystal's structure or ground state is in some doubt; see the notes after the results.", "structure": {"cell": {"a": 3.725, "c": 19.067}, "sites": [["Cu", "3a", 0, 0, 0], ["Cr", "3a", 0, 0, 0.1434], ["Se", "3a", 0, 0, 0.397], ["Se", "3a", 0, 0, 0.8783]], "relaxed_in": "r²SCAN", "starting_structure": "a measured one from the Crystallography Open Database"}, "values": {"highest_mode_slope_cm-1_per_GPa": 4.5, "highest_mode_gruneisen_parameter": 1.27, "least_gruneisen_parameter_of_modes_from_50_cm-1": 1.27, "modes": [{"frequency_cm-1": 78, "symmetry": "E", "allowed_in": "Raman and infrared", "gruneisen_parameter": 2.1, "slope_cm-1_per_GPa": 2.0, "kinetic_energy_and_motion": "Cu 59%, Se 27%"}, {"frequency_cm-1": 164, "symmetry": "E", "allowed_in": "Raman and infrared", "gruneisen_parameter": 2.1, "slope_cm-1_per_GPa": 4.2, "kinetic_energy_and_motion": "Se 83%, Cu 17%; stretches Cu–Se"}, {"frequency_cm-1": 166, "symmetry": "A1", "allowed_in": "Raman and infrared", "gruneisen_parameter": 1.9, "slope_cm-1_per_GPa": 3.8, "kinetic_energy_and_motion": "Se 75%, Cu 25%; stretches Cu–Se"}, {"frequency_cm-1": 230, "symmetry": "A1", "allowed_in": "Raman and infrared", "gruneisen_parameter": 1.92, "slope_cm-1_per_GPa": 5.4, "kinetic_energy_and_motion": "Cu 51%, Se 30%, Cr 18%; stretches Cu–Se"}, {"frequency_cm-1": 241, "symmetry": "E", "allowed_in": "Raman and infrared", "gruneisen_parameter": 1.46, "slope_cm-1_per_GPa": 4.3, "kinetic_energy_and_motion": "Cr 67%, Se 32%"}, {"frequency_cm-1": 288, "symmetry": "A1", "allowed_in": "Raman and infrared", "gruneisen_parameter": 1.27, "slope_cm-1_per_GPa": 4.5, "kinetic_energy_and_motion": "Cr 62%, Se 37%"}], "bulk_modulus_GPa": 82, "percent_change_of_axes_for_1_percent_of_volume": {"a": 0.4, "c": 0.21}}, "ground_state": {"method": "r²SCAN", "program": "dft", "energy_above_hull_meV_per_atom": 37, "magnetic_order": "antiferromagnetic"}, "notes_on_the_results": {"notes": ["A separate calculation of its harmonic spectrum, by frozen waves, found no imaginary mode at its own wavevectors.", "The remaining notes are on the crystal's structure and ground state.", "Learned potentials relaxed some other structures of this formula and put them higher, and DFT didn't calculate them, so one may still be lower.", "Without a U, the gap in r²SCAN of a compound with moments on an open d shell can be several times too narrow."]}, "run_times": {"this_property": ["r²SCAN relaxation in a fixed cell, 5 runs (8 atoms, 256 k-points, spin-polarised): from 8 s (1 step) to 14 s (5 steps) on 16 vCPUs (AMD EPYC), summing to 53 s.", "r²SCAN finite-difference Γ-point phonons with their ground state, 3 runs (8 atoms, 169 k-points, spin-polarised): 70 s to 1.9 min each on 16 vCPUs, summing to 4.2 min.", "Together these used 82 vCPU-minutes."]}}